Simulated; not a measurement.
{"formula": "InGaTeO6", "space_group": "P-31c", "property": "lattice thermal conductivity", "of": {"temperature_K": 600}, "method": {"name": "the phonons' Boltzmann equation with three-phonon, four-phonon and isotope scattering, and wave-like tunnelling between branches, on forces from r²SCAN", "program": "The DFT code, phono3py 4.13 and FourPhonon 1.3, with our own scripts for the force constants", "known_error": "In our test of r²SCAN near 300 K on 44 crystals that are bonded in three dimensions, it lay typically 13% above single crystals' measured values and 50% above polycrystals', and one in ten was off by a factor of 2."}, "notes": ["The crystal is taken as perfectly ordered, and any mixing of its elements on one kind of site, as in a solid solution, would usually lower the conductivity, and greatly if their masses differ widely.", "The conductivity is a mean over directions, for the perfect lattice as it is at 0 K, whether or not that survives to this temperature.", "The force constants were fitted to the forces in 78 randomly displaced supercells, with Born charges found by perturbation theory with r²SCAN.", "The strongest bonds set the cubic forces' share, which says little of a loosely held atom.", "The carriers' medians are weighted by the heat that each mode carries, and that of the free path needn't be the product of the other two. These medians follow whichever modes still carry the heat, so more scattering can raise them.", "Branches are counted from the lowest at each wavevector.", "The phonons' mesh has 405 wavevectors, and a listed mode's share of the heat is that of all its equivalent wavevectors together. The modes nearest Γ also stand for the longer waves that the mesh misses, so their shares, and those of the lowest frequencies, depend on the mesh.", "Tunnelling between branches is in the conductivity, and is left out of the shares of the heat and of the medians.", "Wavevectors q are in the reciprocal axes of the conventional cell.", "The values leave out spin–orbit coupling.", "The remaining notes are on the crystal's structure and ground state.", "The gap of an oxide of Zn, Cd, In or tetravalent Sn in r²SCAN is often half the real one."], "structure": {"cell": {"a": 5.081, "c": 9.195}, "sites": [["In", "2b", 0, 0, 0], ["Ga", "2c", "1/3", "2/3", 0.25], ["Te", "2d", "2/3", "1/3", 0.25], ["O", "12i", 0.0073, 0.36, 0.6351]], "relaxed_in": "r²SCAN", "starting_structure": "a calculated one from the Alexandria database"}, "values": {"conductivity_W_per_m_K": 6.4, "conductivity_by_axis_W_per_m_K": {"a": 6.6, "b": 6.6, "c": 6.1}, "isotopically_pure_conductivity_W_per_m_K": 6.5, "conductivity_in_100_nm_grains_W_per_m_K": 4.7, "conductivity_by_axis_within_one_100_nm_grain_W_per_m_K": {"a": 4.8, "b": 4.8, "c": 4.4}, "frequency_below_which_heat_is_carried_in_100_nm_grains_cm-1": {"50%": 92, "90%": 242}, "percent_of_heat_by_the_lowest_three_branches_in_100_nm_grains": 59, "lattice_thermal_diffusivity_mm2_per_s": 1.9, "isochoric_heat_capacity_MJ_per_m3_K": 3.31, "heat_carriers": {"median_free_path_nm": 30, "median_speed_km_per_s": 3.3, "median_lifetime_ps": 8.0, "percent_of_heat_capacity_that_carries_half_the_heat": 0.85}, "frequency_below_which_heat_is_carried_cm-1": {"50%": 75, "90%": 195}, "percent_of_heat_by_frequency_cm-1": {"0 to 50": 20, "50 to 100": 50, "100 to 150": 16, "150 to 200": 5, "200 to 250": 3, "250 to 300": 2, "over 300": 4}, "percent_of_heat_by_branch": {"1": 24, "2": 19, "3": 25, "4": 6, "5": 9, "6": 2, "7 to 54": 16}, "modes_that_carry_the_most_heat": [{"branch": 3, "at": "q = (1/9, 0, 0)", "equivalent_wavevectors": 6, "frequency_cm-1": 59, "speed_km_per_s": 6.8, "lifetime_ps": 19, "percent_of_heat": 8.1}, {"branch": 1, "at": "q = (1/9, 0, 1/5)", "equivalent_wavevectors": 12, "frequency_cm-1": 37, "speed_km_per_s": 3.3, "lifetime_ps": 37, "percent_of_heat": 6.2}, {"branch": 3, "at": "q = (1/9, 0, 1/5)", "equivalent_wavevectors": 12, "frequency_cm-1": 72, "speed_km_per_s": 6.3, "lifetime_ps": 9.4, "percent_of_heat": 5.8}, {"branch": 3, "at": "q = (0, 0, 1/5)", "equivalent_wavevectors": 2, "frequency_cm-1": 42, "speed_km_per_s": 5.6, "lifetime_ps": 42, "percent_of_heat": 3.8}, {"branch": 2, "at": "q = (1/9, 0, 1/5)", "equivalent_wavevectors": 12, "frequency_cm-1": 40, "speed_km_per_s": 3.6, "lifetime_ps": 16, "percent_of_heat": 3.1}, {"branch": 1, "at": "q = (1/9, 0, 0)", "equivalent_wavevectors": 6, "frequency_cm-1": 29, "speed_km_per_s": 3.4, "lifetime_ps": 27, "percent_of_heat": 3.0}, {"branch": 2, "at": "q = (1/9, 0, 0)", "equivalent_wavevectors": 6, "frequency_cm-1": 32, "speed_km_per_s": 3.8, "lifetime_ps": 16, "percent_of_heat": 2.2}, {"branch": 5, "at": "q = (1/9, 0, 2/5)", "equivalent_wavevectors": 12, "frequency_cm-1": 99, "speed_km_per_s": 5.4, "lifetime_ps": 5.8, "percent_of_heat": 2.1}], "heat_capacity_weighted_anharmonic_linewidth_percent_of_frequency": 2.6, "cubic_forces_at_classical_thermal_displacements_percent_of_harmonic": 18, "four_phonon_percent_of_heat_carrying_phonons_scattering": 7, "tunnelling_percent_of_conductivity": 8}, "ground_state": {"method": "r²SCAN", "program": "dft", "energy_above_hull_meV_per_atom": 14, "magnetic_order": "none"}, "notes_on_the_results": {"notes": ["The conductivity would be 7% higher without four-phonon scattering, and 1% higher in the relaxation-time approximation.", "Our own correction for the longest sound waves, which phono3py's mesh samples poorly, gives 13% of the conductivity.", "The grains' walls are taken to scatter every phonon. The conductivity in grains includes 0.51 W/(m K) of tunnelling, which was calculated again with the walls' scattering added to the modes' widths. The values by axis within one grain include tunnelling.", "Tunnelling isn't calculated again for the mean values without four-phonon scattering and with one isotope of each element, but is held at 0.51 W/(m K).", "By the fitted force constants, the lowest optical mode at Γ is 107 cm⁻¹, moving the atoms mostly perpendicular to c, with 44% of its kinetic energy on Te, 28% on Ga and 28% on O; and the lowest mode of the waves that double the cell, at A, is 63 cm⁻¹, moving the atoms mostly perpendicular to c, with 32% of its kinetic energy on Te, 26% on In, 23% on O and 19% on Ga. A mode can be low because its atoms are heavy, so these shares needn't show which atom is held most loosely.", "A separate calculation of its harmonic spectrum, by frozen waves, found no imaginary mode at its own wavevectors."]}, "run_times": {"this_property": ["Drawing of randomly displaced supercells: 2 s on 4 vCPUs (AMD EPYC).", "r²SCAN single point, 66 runs: from 7 s (72 atoms, 6 k-points) to 19 s (90 atoms, 2×2×2 k-mesh) on 16 vCPUs (AMD EPYC), summing to 14 min.", "r²SCAN single point, 16 runs (54 atoms): from 17 s (6 k-points) to 21 s (2×2×2 k-mesh) on 4 vCPUs (AMD EPYC), summing to 5.0 min.", "r²SCAN DFPT permittivity and Born charges with their ground state (18 atoms, 75 k-points, further k-points of its own for the field's response): 33 s on 16 vCPUs (AMD EPYC).", "phono3py and FourPhonon, phonon Boltzmann transport with three-phonon scattering and randomly sampled four-phonon processes, after a fit of force constants to given forces (18 atoms, 405 three-phonon q-points): 4.6 min on 16 vCPUs (Intel Xeon).", "Together these used 5.3 vCPU-hours."]}}